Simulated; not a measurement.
{"formula": "TiTa4B6", "space_group": "Cmmm", "property": "electric field gradients and quadrupole couplings", "method": {"name": "r²SCAN", "program": "dft", "known_error": "In our tests on 74 crystals, 83 quadrupole couplings of various elements lay typically 10% from the measured ones, and within 25% four times in five, though small ones can be far off."}, "notes": ["The gradients are for atoms at rest. Vzz is the tensor's principal value of largest size. A coupling is the size of eQVzz/h, for the isotope's tabulated quadrupole moment Q (Stone, IAEA, INDC(NDS)-0833, 2021). A site's number counts its element's sites in the structure's order.", "Spin–orbit coupling is left out, which can move the gradients at and beside Ta. In our tests it moved some heavy elements' by next to nothing, and Bi's in Bi₂Se₃ by over half."], "caution": "Some of these results are doubtful; see the notes after them.", "values": {"sites": {"Ti": {"Vzz_1e21_V_per_m2": -1.95, "asymmetry": 0.9, "isotope": "49Ti", "quadrupole_coupling_size_MHz": 11.7, "highest_NQR_line_MHz": 2.28}, "Ta1": {"Vzz_1e21_V_per_m2": 5.92, "asymmetry": 0.81, "isotope": "181Ta", "quadrupole_coupling_size_MHz": 454, "highest_NQR_line_MHz": 90.5}, "Ta2": {"Vzz_1e21_V_per_m2": 6.38, "asymmetry": 0.56, "isotope": "181Ta", "quadrupole_coupling_size_MHz": 489, "highest_NQR_line_MHz": 101}, "B1": {"Vzz_1e21_V_per_m2": -0.35, "asymmetry": 0.42, "Vzz_axis": "along c", "isotope": "11B", "quadrupole_coupling_size_MHz": 0.343, "highest_NQR_line_MHz": 0.177}, "B2": {"Vzz_1e21_V_per_m2": -0.22, "asymmetry": 0.4, "Vzz_axis": "along c", "isotope": "11B", "quadrupole_coupling_size_MHz": 0.219, "highest_NQR_line_MHz": 0.112}, "B3": {"Vzz_1e21_V_per_m2": 0.36, "asymmetry": 0.75, "Vzz_axis": "along a", "isotope": "11B", "quadrupole_coupling_size_MHz": 0.349, "highest_NQR_line_MHz": 0.19}}}, "structure": {"cell": {"a": 3.121, "b": 22.604, "c": 3.276}, "sites": [["Ti", "2a", 0, 0, 0], ["Ta", "4i", 0, 0.3866, 0], ["Ta", "4j", 0, 0.1939, 0.5], ["B", "4i", 0, 0.2729, 0], ["B", "4j", 0, 0.0805, 0.5], ["B", "4j", 0, 0.4615, 0.5]], "relaxed_in": "r²SCAN", "starting_structure": "a calculated one from the Open Quantum Materials Database"}, "ground_state": {"method": "r²SCAN", "program": "dft", "energy_above_hull_meV_per_atom": 12, "magnetic_order": "none"}, "notes_on_the_results": {"notes": ["By Löwdin's projections, B1's p orbital along the axis of Vzz holds 0.94 electrons, and the two across it 0.87 each on average; B2's p orbital along the axis of Vzz holds 0.95 electrons, and the two across it 0.87 each on average; B3's p orbital along the axis of Vzz holds 0.83 electrons, and the two across it 0.91 each on average. These counts move charge from anions to cations, so they compare only between sites with like neighbours, and to about 0.03 electron. In our tests an imbalance of under 0.2 electron followed the gradient poorly.", "At Ti, Ta1 and Ta2, a coarser mesh of k-points may change the gradient by up to a quarter, or by 0.04 × 10²¹ V/m² where it is small.", "Where the asymmetry is near 1, Vzz's sign and axis say little."]}, "run_times": {"this_property": ["r²SCAN single point with electric field gradients, 2 runs (11 atoms): 9 s (960 k-points) and 12 s (1,600 k-points) on 16 vCPUs (AMD EPYC).", "r²SCAN single point (11 atoms, 960 k-points): 10 s on 16 vCPUs (AMD EPYC).", "Together these used 8.3 vCPU-minutes."]}}